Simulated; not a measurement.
{"formula": "Cs3Y3ZrSe8", "space_group": "R-3m", "property": "spin–orbit splittings at the band edges", "method": {"name": "r²SCAN with spin–orbit coupling", "program": "dft", "known_error": "In our tests on 11 semiconductors with no atom heavier than tellurium, r²SCAN's split-off energies were typically 5% under the measured ones (in Carrier and Wei, arXiv:cond-mat/0403409), while its gaps are usually too narrow, and its spin splittings have had only one test against measurement (Sakano et al., arXiv:1205.3005)."}, "notes": ["The bands, and so the gap, were made self-consistent with spin–orbit coupling, with no atom moved.", "The crystal has an inversion, which with time reversal keeps every level twofold, so no band's spins are split.", "The remaining notes are on the crystal's structure and ground state.", "The gap in r²SCAN+rVV10 is typically 20 to 30% too narrow, by our tests."], "caution": "Some of these results are doubtful; see the notes after them.", "structure": {"cell": {"a": 8.212, "c": 25.378}, "sites": [["Cs", "9d", 0.5, 0, 0.5], ["Y", "9e", 0.5, 0, 0], ["Zr", "3a", 0, 0, 0], ["Se", "6c", 0, 0, 0.2712], ["Se", "18h", 0.1593, 0.8407, 0.0605]], "relaxed_in": "r²SCAN+rVV10", "starting_structure": "a calculated one from the Alexandria database"}, "values": {"r²SCAN_gap_without_the_coupling_eV": 1.72, "r²SCAN_gap_with_the_coupling_eV": 1.58, "valence_top_at": "Γ", "conduction_bottom_at": "Γ", "valence_spin_splitting_meV": 0, "valence_spin_splitting_coefficient_α_eV_Å": 0, "conduction_spin_splitting_meV": 0, "conduction_spin_splitting_coefficient_α_eV_Å": 0}, "ground_state": {"method": "r²SCAN+rVV10", "program": "dft", "energy_above_hull_meV_per_atom": 5, "magnetic_order": "none"}, "notes_on_the_results": {"notes": ["Without the coupling, the valence edge at Γ has three levels within 373 meV. With it, the second pair of levels there lies 175 meV lower than the first, and the third 621 meV lower. The closest fit to one threefold level has a split-off energy of 410 meV. That doesn't count as a value, since levels so far apart may be unrelated, and fit by chance.", "Without the coupling, the conduction edge at Γ has three levels within 229 meV. With it, the second pair of levels there lies 220 meV higher than the first, and the third 242 meV higher. The closest fit to one threefold level has a split-off energy of 35 meV. That doesn't count as a value, since unrelated levels can fit so small an energy by chance."]}, "run_times": {"this_property": ["r²SCAN single point, 2 runs (15 atoms): 12 s (25 k-points) and 23 s (108 k-points) on 4 vCPUs (Intel Xeon).", "r²SCAN single point with band energies (15 atoms, 25 k-points, bands at 28 k-points): 11 s on 16 vCPUs (Intel Xeon).", "r²SCAN single point with band energies (15 atoms, 25 k-points, bands at 3 k-points): 13 s on 4 vCPUs (Intel Xeon).", "r²SCAN+SOC single point with band energies (15 atoms, 25 k-points, with a search for the band edges over many further k-points): 25 s on 16 vCPUs (Intel Xeon).", "Together these used 13 vCPU-minutes."]}}